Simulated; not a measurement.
{"formula": "V2O5", "space_group": "C2/c", "property": "Seebeck coefficient against doping and temperature", "of": {"carriers": "electrons"}, "method": {"name": "Boltzmann equation at a constant relaxation time, on r²SCAN's bands with spin–orbit coupling", "program": "The DFT code and BoltzTraP2 26.3.1"}, "notes": ["BoltzTraP2 interpolated the bands from 354 k-points that symmetry leaves distinct, and misses further points near the edges by about 2 meV.", "Each mass is that of one parabolic band with as many electrons and the same conductivity or Seebeck coefficient.", "The values without an axis are for grains of all orientations side by side. In so low a symmetry the axes are the conductivity's principal ones, which are found anew at each doping and temperature.", "While one sign of carrier conducts, the coefficient depends on how the relaxation time changes with energy, and not on its length. The second set of values has scattering in proportion to the density of states, which in doped crystals missed measurements by more, nearly always falling short, and sometimes had the wrong sign.", "Doping only moves the Fermi level in the static crystal's bands, which is crude at 10²¹ per cm³. Phonon drag and polarons are left out, and whether the crystal can be so doped or so heated isn't calculated.", "The remaining notes are on the crystal's structure and ground state.", "A real form can lie above another if it is made at high pressure or temperature. DFT can also misrank two forms, as r²SCAN puts rutile above anatase, and hcp Co above bcc.", "The gap in r²SCAN is typically 20 to 30% too narrow, by our tests."], "caution": "Some of these results are doubtful; see the notes after them.", "structure": {"cell": {"a": 11.847, "b": 4.647, "c": 5.344, "beta": 103.82}, "sites": [["V", "8f", 0.1413, 0.239, 0.2401], ["O", "4e", 0, 0.1146, 0.25], ["O", "8f", 0.1094, 0.4378, 0.9822], ["O", "8f", 0.2039, 0.0679, 0.6327]], "relaxed_in": "r²SCAN", "starting_structure": "a calculated one from the Materials Project"}, "values": {"net_doping_per_cm3": [1e+18, 1e+19, 1e+20, 1e+21], "seebeck_coefficient_microvolt_per_K": {"300 K": [-646, -448, -252, -77], "600 K": [-719, -521, -324, -137], "900 K": [-765, -568, -370, -180]}, "seebeck_coefficient_with_scattering_by_density_of_states_microvolt_per_K": {"300 K": [-611, -413, -221, -54], "600 K": [-684, -486, -289, -103], "900 K": [-725, -527, -329, -137]}, "seebeck_coefficient_by_axis_microvolt_per_K": {"best conducting": {"300 K": [-645, -447, -251, -74], "600 K": [-717, -518, -321, -134], "900 K": [-763, -565, -367, -177]}, "second": {"300 K": [-646, -448, -252, -84], "600 K": [-726, -528, -330, -146], "900 K": [-770, -573, -376, -184]}, "third": {"300 K": [-648, -450, -256, -88], "600 K": [-731, -533, -336, -147], "900 K": [-778, -582, -384, -194]}}, "conductivity_over_relaxation_time_1e18_per_ohm_m_s": {"300 K": [0.02, 0.2, 2.0, 18], "600 K": [0.018, 0.18, 1.8, 17], "900 K": [0.016, 0.16, 1.6, 15]}, "conductivity_over_relaxation_time_by_axis_1e18_per_ohm_m_s": {"best conducting": {"300 K": [0.045, 0.45, 4.5, 41], "600 K": [0.041, 0.41, 4.0, 37], "900 K": [0.036, 0.36, 3.6, 33]}, "second": {"300 K": [0.012, 0.12, 1.2, 11], "600 K": [0.011, 0.11, 1.1, 11], "900 K": [0.01, 0.1, 1.0, 9.9]}, "third": {"300 K": [0.0026, 0.026, 0.25, 2.5], "600 K": [0.0025, 0.025, 0.25, 2.4], "900 K": [0.0024, 0.024, 0.24, 2.3]}}, "undoped_seebeck_coefficient_microvolt_per_K": {"900 K": -322}, "undoped_seebeck_coefficient_with_scattering_by_density_of_states_microvolt_per_K": {"900 K": -442}, "undoped_seebeck_coefficient_by_axis_microvolt_per_K": {"best conducting": {"900 K": -650}, "second": {"900 K": 124}, "third": {"900 K": 318}}, "undoped_conductivity_over_relaxation_time_1e18_per_ohm_m_s": {"900 K": 0.0006}, "undoped_conductivity_over_relaxation_time_by_axis_1e18_per_ohm_m_s": {"best conducting": {"900 K": 0.0011}, "second": {"900 K": 0.00056}, "third": {"900 K": 0.00016}}, "undoped_carriers_of_each_sign_per_cm3": {"900 K": 2.4e+16}, "fermi_level_above_the_conduction_band_bottom_eV": {"300 K": [-0.13, -0.07, -0.01, 0.1], "600 K": [-0.32, -0.2, -0.07, 0.08], "900 K": [-0.52, -0.34, -0.16, 0.05]}, "conductivity_mass_in_electron_masses": {"300 K": [1.4, 1.4, 1.4, 1.6], "600 K": [1.6, 1.6, 1.6, 1.7], "900 K": [1.7, 1.7, 1.7, 1.9]}, "seebeck_mass_in_electron_masses": {"300 K": [3.3, 3.2, 3.2, 2.7], "600 K": [2.9, 2.9, 2.9, 2.7], "900 K": [2.7, 2.7, 2.7, 2.7]}, "highest_power_factor_over_relaxation_time_1e10_W_per_m_K2_s": {"300 K": 15, "600 K": 32, "900 K": 49}, "doping_at_that_power_factor_per_cm3": {"300 K": 3e+20, "600 K": 7e+20, "900 K": 1e+21}, "seebeck_coefficient_at_that_power_factor_microvolt_per_K": {"300 K": -161, "600 K": -165, "900 K": -180}, "gap_of_these_bands_eV": 1.64}, "ground_state": {"method": "r²SCAN", "program": "dft", "energy_above_hull_meV_per_atom": 49, "magnetic_order": "none"}, "notes_on_the_results": {"notes": ["The bands have a gap of 1.64 eV, against a gap of 1.64 eV without spin–orbit coupling.", "Within 0.3 eV of their bottom, the conduction bands have minima at a point near k = (0.86, 0, −0.24) (2 valleys). Here k is in the reciprocal axes of the conventional cell. Valleys with a barrier of under 15 meV between them count as one.", "The undoped values hang on the gap, and the coefficient above all on the assumption that electrons and holes have the same relaxation time. At 900 K they hold only for a perfect crystal, since a real one's defects can outnumber so few carriers. At 900 K the coefficient can be tens of μV/K off, since the sums count no state over 18 kT from the Fermi level. At 300 and 600 K the gap is too wide for the sums to give them.", "The highest power factor is sought among the dopings of 10¹⁷ to 10²¹ per cm³ that give the coefficient the carriers' own sign, and leave the Fermi level within 0.5 eV of the gap. At 900 K it is still rising at one of those limits.", "The remaining notes are on the crystal's structure and ground state.", "The crystal lies 49 meV per atom above another structure of this formula, one from our own calculations in space group P4/n."], "on_the_method": {"known_error": "In our only tests with gaps over 1 eV in r²SCAN, on three oxides and TiCoSb, whose gaps reach 2.2 eV, it fell short of all 14 measured coefficients, typically by a third."}}, "run_times": {"this_property": ["r²SCAN+SOC single point with band energies, 3 runs (14 atoms, 64 k-points): from 8 s (bands at 39 k-points) to 29 s (bands at 275 k-points) on 16 vCPUs (AMD EPYC), summing to 50 s.", "BoltzTraP2, band interpolation and Boltzmann transport (14 atoms, 12 bands, 354 irreducible k-points): 7 s on 4 vCPUs (AMD EPYC).", "BoltzTraP2, band interpolation and search for valleys (14 atoms, 12 bands, 354 irreducible k-points): 3 s on 4 vCPUs (AMD EPYC).", "Together these used 14 vCPU-minutes."]}}